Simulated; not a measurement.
{"formula": "NH4PH2S2", "space_group": "Cmme", "property": "band gap", "method": {"name": "HSE06, without phonons or spin–orbit coupling, but for the values that name the coupling", "program": "dft", "known_error": "In our tests on crystals of molecules or rare-gas atoms, HSE06's gap was 2 to 4.6 eV narrower than our G₀W₀'s and 3.8 narrower than one measured band gap, though 0.3 above one edge of absorption."}, "notes": ["Coordinates of k are in the reciprocal axes of the conventional cell."], "values": {"band_gap_eV": 4.13, "gap_type": "indirect", "valence_top_at": "zone-boundary point k = (0, 1, 0)", "conduction_bottom_at": "Γ", "least_direct_gap_eV": 4.19, "least_direct_gap_at": "Γ", "band_gap_with_spin_orbit_eV": 4.13}, "structure": {"cell": {"a": 8.581, "b": 13.605, "c": 4.166}, "sites": [["N", "4a", 0.25, 0, 0], ["H", "8n", 0.1267, 0.25, 0.0771], ["H", "16o", 0.1812, 0.0439, 0.8565], ["P", "4g", 0, 0.25, 0.2924], ["S", "8m", 0, 0.1207, 0.5216]], "relaxed_in": "r²SCAN+rVV10", "starting_structure": "a calculated one, made by putting other elements into a structure from the Materials Project or the Crystallography Open Database and relaxing it with the learned potential PET-OMat"}, "ground_state": {"method": "r²SCAN+rVV10", "program": "dft", "energy_above_hull_meV_per_atom": 0, "band_gap_eV": 3.4, "magnetic_order": "none"}, "notes_on_the_results": {"notes": ["Spin–orbit coupling doesn't change the gap in r²SCAN on this structure, and so is taken not to change HSE06's."]}, "run_times": {"this_property": ["HSE06 single point with band energies (20 atoms, 45 k-points, bands at 5 k-points): 17 s on 16 vCPUs (Intel Xeon).", "r²SCAN single point, 2 runs (20 atoms): 8 s (54 k-points) and 12 s (150 k-points) on 4 vCPUs (Intel Xeon).", "r²SCAN single point with band energies (20 atoms, 54 k-points, bands at 70 k-points): 9 s on 16 vCPUs (Intel Xeon).", "r²SCAN single point with band energies (20 atoms, 54 k-points, bands at 30 k-points): 12 s on 4 vCPUs (Intel Xeon).", "r²SCAN+SOC single point with band energies (20 atoms, 54 k-points, with a search for the band edges over many further k-points): 7 s on 16 vCPUs (Intel Xeon).", "Together these used 11 vCPU-minutes.", "Of these, the runs added for a study of the band edges with spin–orbit coupling (methods run: r²SCAN, r²SCAN+SOC) used 6.4 vCPU-minutes.", "A calculation may also rest on runs that weren't added for it."]}}